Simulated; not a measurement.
{"formula": "MgTaFe4", "space_group": "F-43m", "property": "magnetic ground state among collinear orders", "method": {"name": "r²SCAN", "program": "dft", "known_error": "On metals of V to Ni other than oxides and halides in our tests, it told rightly whether a magnet has a net moment or is an antiferromagnet in 82 of 96, made strong magnets' net moments 14% too large on average, and gave moments to 13 of 22 that have no magnetic order. Its competing phases and elements may have used any of our builds. Put on one zero, their energies agreed within 0.13 meV per atom in nine of ten, but about one magnetic run in fifty ended in another state."}, "notes": ["The moments are spins alone, and a site's is that within a sphere whose radius is about 0.4 of its atom's shortest bond.", "The values with spin–orbit coupling rest on a further run, with no atom moved and the spins started along c. All the others leave it out.", "The polarisation is averaged over about 0.1 eV.", "Moments that are too large can reverse the polarisation's sign, as they do in iron.", "r²SCAN puts the magnetic metals Cr, Fe and Co too low in energy beside many of their compounds, so one that has been made can seem unstable, most of all where that element is among its competing phases.", "In our tests r²SCAN made most magnetic metals' net moments too large, a few by over half. A weak moment can be several times too large, and even a large one may not be real.", "The magnetic orders were compared without spin–orbit coupling, which is strong on Ta, and can change which is lowest."], "caution": "Some of these results are doubtful; see the notes after them.", "values": {"magnetic_order": "ferrimagnetic", "kind_of_order_is_decided_in_this_method": true, "net_moment_μB_per_formula_unit": 7.14, "magnetisation_T": 1.04, "site_moments_μB": {"Mg": -0.14, "Ta": -0.91, "Fe": 2.29}, "spin_polarisation_at_fermi_level_percent": 49, "with_spin_orbit": {"sizes_of_spin_moments_μB": {"Ta": 0.9, "Fe": 2.28}, "net_spin_moment_μB_per_formula_unit": 7.17}, "without_it_on_the_same_k_points": {"sizes_of_spin_moments_μB": {"Ta": 0.91, "Fe": 2.28}, "net_spin_moment_μB_per_formula_unit": 7.15}, "list_of_orders": [{"order": "the ground state's order (spins opposed in none of the Fe–Fe pairs at 2.40 Å, none at 2.43 Å and all of the Fe–Ta pairs at 2.84 Å)", "energy_meV_per_magnetic_atom": 0}, {"order": "spins opposed in half of the Fe–Fe pairs at 2.40 Å, none at 2.43 Å and 3/4 of the Fe–Ta pairs at 2.84 Å (0.3 μB on Ta)", "energy_meV_per_magnetic_atom": 116}, {"order": "spins opposed in none of the Fe–Fe pairs at 2.40 Å and half at 2.43 Å (0.1 μB on Ta)", "energy_meV_per_magnetic_atom": 138}]}, "structure": {"cell": {"a": 6.836}, "sites": [["Mg", "4a", 0, 0, 0], ["Ta", "4c", 0.25, 0.25, 0.25], ["Fe", "16e", 0.6257, 0.6257, 0.6257]], "relaxed_in": "r²SCAN", "starting_structure": "a calculated one from the Alexandria database"}, "ground_state": {"method": "r²SCAN", "program": "dft", "energy_above_hull_meV_per_atom": 68}, "notes_on_the_results": {"notes": ["By their coarse meshes of k-points, the list's energies can be several meV off.", "This is the lowest state found from 17 collinear starts. The list's distances and energies, per Fe, are from rougher runs with fewer k-points, on the structure relaxed from parallel spins. Some spins of a parallel start turned over by themselves, so there is no relaxed parallel state to compare with. The list leaves out further states, from +160 up."]}}